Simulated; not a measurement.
{"formula": "BaSr2IrO5", "space_group": "Immm", "property": "orbital make-up of the electronic states", "method": {"name": "r²SCAN, with Löwdin's projections of the states", "program": "our DFT code", "known_error": "In our tests on 61 crystals, our DFT code and VASP agreed within 0.05 eV on a centre and 1 point on a share nine times in ten, but another choice of orbitals often changes a share by 10 to 60% of itself, and typically moves a centre by 0.1 eV, or by 0.3 for an early metal's d and 0.7 for a metal's p."}, "notes": ["Our DFT code projects the states on free atoms' orbitals, made orthogonal by Löwdin's method, and our own script averages over energy, so counts and shares are approximate.", "A shell's centre is the mean energy of the middle 80% of its filled states, over all its element's atoms, and its marks are the means around their 10% and 90% points. Its count includes its share of the bonds, so a formally empty shell has one too.", "What a shell has below the lowest energy that is counted, as in the 2s bands of N, O and F, is left out, so its count can be short.", "Energies are from the valence-band top, and states are counted down to −12 eV, or −17 for Ba 5p. A shell may have gaps between its marks, so its centre is a mean and needn't be a level. Weight in a distant band can pull a mark far out, and the centre too.", "The shares of the highest filled and the lowest empty state are means over any states that are degenerate with them. Those within 0.3 eV can differ, since a flatter band nearby can outweigh that state.", "The rest of the states lies in shells that aren't named, such as most elements' outer s, or in no orbital, as between the atoms. Most metals' empty p shells aren't projected on, so their neighbours' counts and shares take in part of that weight.", "The empty d shells of Ba and Sr are projected on for the shares, and not for the counts.", "The d shells of Ba and Sr are wide enough to take in part of the neighbours' states, so their weight in the filled states can be too high.", "These states are calculated without spin–orbit coupling, which would split Ba 5p and Ir 5d, and could mix or swap the make-up of the band edges.", "The remaining notes are on the crystal's structure and ground state.", "The ground state's band edges weren't searched for again with spin–orbit coupling, so its gap with that may be too wide. The ground state's two gaps alone don't show whether spin–orbit coupling has inverted the bands.", "The magnetic orders were compared without spin–orbit coupling, which is strong on Ir, and can change which is lowest.", "r²SCAN can choose the wrong magnetic order, or give one to a crystal that really has none."], "caution": "The crystal's structure or ground state is in some doubt; see the notes after the results.", "structure": {"cell": {"a": 3.839, "b": 6.001, "c": 11.876}, "sites": [["Ba", "2a", 0, 0, 0], ["Sr", "4j", 0.5, 0, 0.2857], ["Ir", "2c", 0.5, 0.5, 0], ["O", "2d", 0.5, 0, 0.5], ["O", "8l", 0, 0.2355, 0.3722]], "relaxed_in": "r²SCAN", "starting_structure": "a calculated one, made by putting other elements into a structure from the Materials Project or the Crystallography Open Database and relaxing it with the learned potential PET-OMat"}, "values": {"filled_shells": {"Ba 5p": {"electrons_per_atom": 5.9, "centre_eV": -12.51, "lower_mark_eV": -12.7, "upper_mark_eV": -11.9}, "Ir 5d": {"electrons_per_atom": 6.7, "centre_eV": -3.6, "lower_mark_eV": -6.8, "upper_mark_eV": -0.3}, "O 2p": {"electrons_per_atom": 5.1, "centre_eV": -3.4, "lower_mark_eV": -6.0, "upper_mark_eV": -1.5}}, "shares_within_0.3_eV_of_the_valence_band_top_percent": {"Ir 5d": 54, "O 2p": 39, "Sr 4d": 3, "Ba 5d": 1, "the rest": 2}, "shares_within_0.3_eV_of_the_conduction_band_bottom_percent": {"Ir 5d": 59, "O 2p": 35, "Sr 4d": 3, "Ba 5d": 2, "the rest": 2}, "shares_of_the_highest_filled_state_percent": {"Ir 5d": 58, "O 2p": 37, "Sr 4d": 2, "Ba 5d": 1, "the rest": 2}, "shares_of_the_lowest_empty_state_percent": {"Ir 5d": 59, "O 2p": 33, "Sr 4d": 3, "Ba 5d": 2, "the rest": 3}}, "ground_state": {"method": "r²SCAN", "program": "our DFT code", "energy_above_hull_meV_per_atom": 6, "magnetic_order": "antiferromagnetic"}, "notes_on_the_results": {"notes": ["The highest energy at which Ba 5p holds most of the states is −12.03 eV, and the next band begins 2.40 eV above that.", "The remaining notes are on the crystal's structure and ground state.", "In its magnetic order, a distortion shifts atoms by up to 0.01 Å, which is averaged out in the structure that is given.", "Without a U, the gap in r²SCAN of a compound with moments on an open d shell can be several times too narrow."]}, "run_times": {"this_property": ["Our DFT code, r²SCAN single point with density of states, 2 runs (36 atoms, 80 k-points, 378-point k-mesh for the density of states, spin-polarised): 4.2 to 4.5 min each on 16 vCPUs (AMD EPYC).", "Of these, the runs added for the analysis of the shells (methods run: r²SCAN) used 68 vCPU-minutes.", "Of these, the runs added for the analysis of the band edges (methods run: r²SCAN) used 73 vCPU-minutes.", "A calculation may also rest on runs that weren't added for it."]}}